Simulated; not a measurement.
{"formula": "Pu2CS", "space_group": "R-3m", "property": "relaxed structure and formation energy", "method": {"name": "r²SCAN", "program": "dft", "known_error": "On compounds of Pa to Cm in our tests, with or without rVV10, it missed over 50 measured formation enthalpies by 0.07 to 0.08 eV per atom and 147 volumes by 2.2% on average."}, "notes": ["A learned potential took the relaxation's first steps, and DFT finished it. No distortion of lower symmetry was looked for, except any that an order of spins or orbitals brings, so the crystal may be unstable against one.", "The values with spin–orbit coupling rest on a further run, with no atom moved and the spins started along c. All the others leave it out. With Pa to Cm we haven't tested the coupling's effect on the formation energy, which can differ much between functionals.", "The hull is built from a list of measured and predicted phases of these elements, in the same method. Most of those were relaxed by a learned potential and then loosely by DFT, which in a few left the potential's cell as it was.", "In our tests the cohesive energies of Th to Cm missed by up to 1 eV per atom.", "The density takes Pu's mass number as 244.", "Our list of phases has no other structure of this formula, so none was compared.", "A partly filled 5f shell has several states in r²SCAN, and a calculation can end in one that is up to 0.1 eV per atom above the lowest, with another gap and another ranking of the magnetic orders.", "The moments on plutonium are the spins alone, without the orbital moment, which opposes the spin and is usually as large or larger. The real moments on plutonium, and their order, may be quite different, or they may vanish. With five 5f electrons plutonium's real moment is about 1 μB at most, and with six it is zero, so a larger spin here doesn't mean a larger real moment.", "Plutonium has no stable isotope, so this crystal is radioactive.", "Its two gaps alone don't show whether spin–orbit coupling has inverted the bands.", "r²SCAN can give a metal moments that are too large, or that the real one lacks, and can choose the wrong order."], "caution": "Some of these results are doubtful; see the notes after them.", "structure": {"cell": {"a": 3.721, "c": 19.284}, "sites": [["Pu", "6c", 0, 0, 0.2627], ["C", "3a", 0, 0, 0], ["S", "3b", 0, 0, 0.5]], "relaxed_in": "r²SCAN", "before_relaxation": {"source": "a calculated one from the Alexandria database", "space_group": "R-3m", "cell": {"a": 3.726, "c": 18.91}, "sites": [["Pu", "6c", 0, 0, 0.2622], ["C", "3a", 0, 0, 0], ["S", "3b", 0, 0, 0.5]]}}, "values": {"formation_energy_eV_per_atom": -1.245, "energy_above_hull_meV_per_atom": 0, "cohesive_energy_eV_per_atom": 5.51, "band_gap_eV": 0.0, "states_at_fermi_level_per_eV_per_atom": 0.16, "unenhanced_sommerfeld_coefficient_mJ_per_K2_per_mol_of_atoms": 0.37, "density_g_per_cm3": 11.46, "volume_Å3_per_atom": 19.27, "magnetic_order": "antiferromagnetic", "kind_of_order_is_decided_in_this_method": true, "net_moment_μB_per_formula_unit": 0.0, "formation_energy_with_spin_orbit_eV_per_atom": -1.267, "band_gap_with_spin_orbit_eV": 0.06, "dimensions_of_bonding": 3, "is_polar": false, "nearest_neighbours_Å": {"Pu–C": 2.54, "Pu–S": 2.84}, "neighbours": {"Pu": "3 C at 2.54 Å, 3 S at 2.84 Å and 3 Pu at 3.47 Å [PuC₃S₃ octahedron, angles 82 to 94°]", "C": "6 Pu at 2.54 Å", "S": "6 Pu at 2.84 Å"}, "lowest_mixture_of_other_formulas": [{"formula": "PuS", "space_group": "R-3m", "share_of_atoms": 0.5, "formation_energy_eV_per_atom": -2.183, "structure_is_from": "the Materials Project"}, {"formula": "Pu4C3", "space_group": "R-3m", "share_of_atoms": 0.292, "formation_energy_eV_per_atom": -0.209, "structure_is_by_analogy": true}, {"formula": "Pu2C3", "space_group": "I-43d", "share_of_atoms": 0.208, "formation_energy_eV_per_atom": -0.281, "structure_is_from": "the Materials Project"}], "energy_above_that_mixture_meV_per_atom": -34}, "notes_on_the_results": {"notes": ["The states at the Fermi level are averaged over about 0.1 eV. Its bands overlap so little that this average may be what gives it most of them, so they and the Sommerfeld coefficient are only rough.", "The formation energy is relative to distorted δ-Pu (not its usual form, antiferromagnetic in r²SCAN, unlike the real metal), graphite and orthorhombic S₈.", "The relaxed crystal is itself among the listed phases, one built by analogy with a form of U₂CS.", "Any gap is under 0.05 eV, as the valence and conduction bands touch or nearly do. They are at most 0.01 eV apart. DFT can miss strong correlation in the 5f bands of plutonium, so the real states at the Fermi level may be quite different.", "Its bands, in r²SCAN, touch or overlap only slightly, and that functional can close a real gap."]}, "run_times": {"relaxation_and_ground_state": ["The learned potential PET-OMat, first guess at the structure, which DFT may not use (4 atoms): 8 s on 4 vCPUs (AMD EPYC).", "r²SCAN single point, 8 runs (spin-polarised): from 9 s (4 atoms, 108 k-points) to 38 s (8 atoms, 289 k-points, light settings) on 4 vCPUs, summing to 3.6 min.", "r²SCAN single point, 5 runs (spin-polarised, light settings): from 38 s to 4.4 min (both of those: 8 atoms, 392 k-points) on 16 vCPUs (AMD EPYC), summing to 7.5 min.", "r²SCAN relaxation (4 atoms, 500 k-points, spin-polarised, 9 steps): 2.6 min on 4 vCPUs (Intel Xeon).", "r²SCAN relaxation, 2 runs (spin-polarised): 50 s (8 atoms, 128 k-points, 7 steps) and 79 s (4 atoms, 2,916 k-points, 6 steps) on 16 vCPUs.", "r²SCAN single point with band energies, 2 runs (8 atoms, 256 k-points, spin-polarised): 18 s (bands at 90 k-points) and 55 s (bands at 528 k-points) on 16 vCPUs (AMD EPYC).", "r²SCAN single point with band energies, 3 runs (8 atoms, 256 k-points, spin-polarised): from 30 s (bands at 45 k-points) to 51 s (bands at 17 k-points) on 4 vCPUs, summing to 1.9 min.", "r²SCAN single point with density of states (8 atoms, 128 k-points, 1,024-point k-mesh for the density of states, spin-polarised): 21 s on 16 vCPUs (AMD EPYC).", "r²SCAN+SOC single point with density of states (8 atoms, 128 k-points, 1,024-point k-mesh for the density of states): 99 s on 16 vCPUs (AMD EPYC).", "r²SCAN+SOC single point with band energies, 2 runs (8 atoms, 128 k-points): 65 s (bands at 9 k-points) and 2.9 min (with a search for the band edges) on 16 vCPUs (AMD EPYC).", "Together these used 5.0 vCPU-hours."]}}